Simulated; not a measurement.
{"formula": "HfP2O6F2", "space_group": "P-3m1", "property": "Seebeck coefficient against doping and temperature", "of": {"carriers": "electrons"}, "method": {"name": "Boltzmann equation at a constant relaxation time, on HSE06's bands with spin–orbit coupling, as our own script fitted them to its levels and r²SCAN's", "program": "The DFT code and BoltzTraP2 26.3.1", "known_error": "In our only tests with gaps over 1 eV in r²SCAN, on three oxides and TiCoSb, whose gaps reach 2.2 eV, it fell short of all 14 measured coefficients, typically by a third."}, "notes": ["BoltzTraP2 interpolated the bands from 54 k-points that symmetry leaves distinct, and misses further points near the edges by about 1 meV.", "Each mass is that of one parabolic band with as many electrons and the same conductivity or Seebeck coefficient.", "While one sign of carrier conducts, the coefficient depends on how the relaxation time changes with energy, and not on its length. The second set of values has scattering in proportion to the density of states, which in doped crystals missed measurements by more, nearly always falling short, and sometimes had the wrong sign.", "The highest power factor is sought among the dopings of 10¹⁷ to 10²¹ per cm³ that give the coefficient the carriers' own sign, and leave the Fermi level within 0.5 eV of the gap.", "Doping only moves the Fermi level in the static crystal's bands, which is crude at 10²¹ per cm³. Phonon drag and polarons are left out, and whether the crystal can be so doped or so heated isn't calculated.", "The remaining notes are on the crystal's structure and ground state.", "The gap in r²SCAN+rVV10 is typically 20 to 30% too narrow, by our tests."], "caution": "Some of these results are doubtful; see the notes after them.", "values": {"net_doping_per_cm3": [1e+18, 1e+19, 1e+20, 1e+21], "seebeck_coefficient_microvolt_per_K": {"300 K": [-547, -350, -169, -34], "600 K": [-633, -435, -241, -66], "900 K": [-676, -478, -281, -100]}, "seebeck_coefficient_with_scattering_by_density_of_states_microvolt_per_K": {"300 K": [-485, -290, -123, -24], "600 K": [-588, -391, -203, -44], "900 K": [-637, -439, -245, -61]}, "seebeck_coefficient_by_axis_microvolt_per_K": {"a": {"300 K": [-548, -352, -171, -34], "600 K": [-634, -437, -242, -67], "900 K": [-678, -479, -283, -100]}, "c": {"300 K": [-507, -309, -119, 3], "600 K": [-570, -372, -175, -7], "900 K": [-607, -409, -211, -31]}}, "conductivity_over_relaxation_time_1e18_per_ohm_m_s": {"300 K": [0.028, 0.28, 2.7, 23], "600 K": [0.026, 0.26, 2.5, 21], "900 K": [0.024, 0.24, 2.3, 19]}, "conductivity_over_relaxation_time_by_axis_1e18_per_ohm_m_s": {"a": {"300 K": [0.04, 0.4, 3.9, 34], "600 K": [0.038, 0.38, 3.7, 32], "900 K": [0.035, 0.35, 3.4, 29]}, "c": {"300 K": [0.0032, 0.031, 0.26, 0.57], "600 K": [0.0019, 0.019, 0.17, 0.55], "900 K": [0.0013, 0.013, 0.12, 0.49]}}, "fermi_level_above_the_conduction_band_bottom_eV": {"300 K": [-0.1, -0.04, 0.04, 0.23], "600 K": [-0.25, -0.13, 0.0, 0.22], "900 K": [-0.43, -0.25, -0.06, 0.2]}, "conductivity_mass_in_electron_masses": {"300 K": [1.0, 1.0, 1.0, 1.2], "600 K": [1.1, 1.1, 1.1, 1.3], "900 K": [1.2, 1.2, 1.2, 1.5]}, "seebeck_mass_in_electron_masses": {"300 K": [1.5, 1.5, 1.6, 1.1], "600 K": [1.5, 1.5, 1.5, 1.1], "900 K": [1.4, 1.4, 1.4, 1.2]}, "highest_power_factor_over_relaxation_time_1e10_W_per_m_K2_s": {"300 K": 8.0, "600 K": 17, "900 K": 25}, "doping_at_that_power_factor_per_cm3": {"300 K": 2e+20, "600 K": 3e+20, "900 K": 4e+20}, "seebeck_coefficient_at_that_power_factor_microvolt_per_K": {"300 K": -135, "600 K": -164, "900 K": -171}, "gap_of_these_bands_eV": 6.69}, "structure": {"cell": {"a": 5.431, "c": 5.721}, "sites": [["Hf", "1a", 0, 0, 0], ["P", "2d", "1/3", "2/3", 0.275], ["O", "6i", 0.1788, 0.8212, 0.2051], ["F", "2d", "1/3", "2/3", 0.5457]], "relaxed_in": "r²SCAN+rVV10", "starting_structure": "a calculated one, made by putting other elements into a structure from the Materials Project or the Crystallography Open Database and relaxing it with the learned potential PET-OMat"}, "ground_state": {"method": "r²SCAN+rVV10", "program": "dft", "energy_above_hull_meV_per_atom": 0, "magnetic_order": "none"}, "notes_on_the_results": {"notes": ["The bands are r²SCAN's, corrected by a fit to HSE06's own levels at 53 k-points. Near the edges the fit misses a point that is left out of it by about 1 meV, on average.", "The bands have a gap of 6.69 eV, against a gap of 5.46 eV in r²SCAN with spin–orbit coupling.", "Within 0.3 eV of their bottom, the conduction bands have minima at Γ (one valley).", "The values without an axis are for grains of all orientations side by side. It can conduct under 5% as well along c as it does at best, so the coefficient there is of little use."]}, "run_times": {"this_property": ["r²SCAN single point, 2 runs (11 atoms): 6 s (72 k-points) and 9 s (336 k-points) on 4 vCPUs (AMD EPYC).", "r²SCAN single point with band energies, 2 runs (11 atoms, 72 k-points): 6 s (bands at 4 k-points) and 10 s (bands at 78 k-points) on 4 vCPUs (AMD EPYC).", "r²SCAN+SOC single point with band energies, 2 runs (11 atoms, 72 k-points): 8 s (bands at 32 k-points) and 10 s (bands at 42 k-points) on 16 vCPUs (AMD EPYC).", "r²SCAN+SOC single point with band energies (11 atoms, 72 k-points, bands at 7 k-points): 15 s on 4 vCPUs (AMD EPYC).", "Gaussian-process model of a hybrid's correction to the bands, 3 runs: 1 s each on 4 vCPUs (Intel Xeon), summing to 3 s.", "HSE06+SOC single point with band energies, 2 runs (11 atoms, 3×3×3 k-mesh, light settings): 75 s (bands at 20 k-points) and 1.8 min (bands at 26 k-points) on 16 vCPUs (AMD EPYC).", "BoltzTraP2, band interpolation and Boltzmann transport (11 atoms, 9 bands, 54 irreducible k-points): 5 s on 4 vCPUs (Intel Xeon).", "BoltzTraP2, band interpolation and search for valleys (11 atoms, 9 bands, 54 irreducible k-points): 2 s on 4 vCPUs (Intel Xeon).", "Together these used 57 vCPU-minutes."]}}